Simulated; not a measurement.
{"formula": "KBH4", "space_group": "P4_2/nmc", "property": "relaxed structure and ground state", "method": {"name": "PBE+D3", "program": "dft", "in_general": "The crystal is relaxed with density functional theory in a plane-wave PAW code, using PBE+D3, with spin. That is PBE, a GGA functional, with the D3(BJ) correction for dispersion forces. DFT starts from a learned potential's guess (PET-MAD or PET-OMat) where that lies near the starting structure, and from the starting structure too where the guess goes far. A few collinear magnetic orders are tried wherever a moment survives, and the relaxation keeps the starting symmetry unless such an order lowers it. All this is at 0 K, for perfectly ordered crystals, without zero-point energy, spin–orbit coupling or a Hubbard U.", "caveats": ["At room temperature it is cubic, with its BH₄ ions oriented at random. This is the ordered tetragonal form that it takes when cold."]}, "structure": {"origin_choice": 2, "cell": {"a": 4.639, "c": 6.516}, "sites": [["K", "2a", 0.75, 0.25, 0.75], ["B", "2b", 0.75, 0.25, 0.25], ["H", "8g", 0.25, 0.5338, 0.6414]], "relaxed_in": "PBE+D3", "starting_structure": "a measured one, of the deuterated compound, from the Crystallography Open Database", "before_relaxation": {"space_group": "P4_2/nmc", "origin_choice": 2, "cell": {"a": 4.684, "c": 6.571}, "sites": [["K", "2a", 0.75, 0.25, 0.75], ["B", "2b", 0.75, 0.25, 0.25], ["H", "8g", 0.25, 0.54, 0.644]]}}, "values": {"volume_Å3_per_atom": 11.69, "density_g_per_cm3": 1.28, "formation_energy_eV_per_atom": -0.429, "band_gap_eV": 6.06, "least_direct_gap_eV": 6.08, "magnetic_order": "none"}, "measured": ["Measured at an unlisted temperature: a = 4.684 Å and c = 6.571 Å (Renaudin et al., Journal of Alloys and Compounds 375, 98, 2004; COD 1533050). That crystal had deuterium in place of hydrogen. The relaxed volume is 2.7% smaller. In the measured cell, the relaxed fractional coordinates put every atom within 0.04 Å of its measured place."], "notes_on_the_results": {"notes": ["Relaxed KBH₄: space group P4_2/nmc, 12 atoms in the primitive cell, 11.69 Å³ per atom, 1.28 g/cm³", "Neighbours: K has 12 H (4 at 2.74 and 8 at 2.76 Å). B has 4 H at 1.23 Å. H has 1 B at 1.23 Å and 3 K (1 at 2.74 and 2 at 2.76 Å).", "Formation energy: −0.429 eV per atom, from bcc K (space group Im-3m), α-rhombohedral B (space group R-3m) and H₂ molecules.", "Magnetism: no moments survive from a start with parallel spins.", "Band gap (PBE+D3): 6.06 eV, indirect, from Γ to M. The least direct gap is 6.08 eV, at a point near k = (0, 0, 0.17). Here k is in the reciprocal axes of the conventional cell."]}, "run_times": {"this_calculation": ["PBE+D3 single point, 2 runs (12 atoms): 3 s (64 k-points, spin-polarised) and 3 s (256 k-points) on 4 vCPUs (AMD EPYC).", "PBE+D3 relaxation (12 atoms, 64 k-points, 6 steps): 4 s on 4 vCPUs (AMD EPYC).", "PBE+D3 single point with band energies, 3 runs (12 atoms, 64 k-points): from 2 s (bands at 7 k-points) to 4 s (bands at 66 k-points) on 4 vCPUs (AMD EPYC), summing to 9 s.", "s-dftd3, D3 dispersion energies at several volumes (12 atoms): 1 s on 4 vCPUs (AMD EPYC).", "Together these used 80 vCPU-seconds."]}}